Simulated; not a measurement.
{"material": "amorphous SiO₂/largely crystalline HfO₂ with an oxide layer of 50% Al and 50% Eu", "family": "dipole layers between amorphous silica and largely crystalline hafnia", "design": {"dopant": "Eu", "codopant": "Al", "share": 50}, "added_cations_1e14_per_cm2": {"Al": 3.63, "Eu": 3.63}, "method": "Learned potentials made this structure. NEP89 quenched the two films, and PET-MAD relaxed them, and then, with every mass set to 25 u, melted the middle of the stack at 5000 K, held it at 3200 K for 4.5 ps, cooled it to 1400 K in 9 ps and then to 100 K, and relaxed it. r²SCAN in VASP at 420 eV (PAW, Γ point, dipole correction) then relaxed it for up to 12 steps, towards 0.12 eV/Å. Atoms tagged 0 stayed where the potentials put them, and those tagged 2 moved as one body. A threshold shift is the vacuum step of a blank, which is the same stack with a layer of HfO₂, less this stack's. The learned potential is poor for open 4f shells, so it melted Y in place of Eu, and only the DFT relaxation tells the two apart. There Eu is trivalent, with its 4f electrons held in the core, so their levels are left out of the gap. Our DFT code has no PAW file of Eu, Gd or Yb with 4f in the core, so VASP calculated these cells. The undoped ones are our DFT code's.", "check_against_measurements": "This method missed its check: for six elements, differences between mean shifts were 0.32 V off, where 0.25 was allowed and predicting no change gives 0.44. That supports a large change's direction, and not its size. The other quantities are unchecked. Measured with Al alone, in other stacks: +40 mV for each 10¹⁴/cm² (Suarez-Segovia et al., IEEE Electron Device Letters), and +0.12 V for 0.56 nm of its oxide (Zheng et al., IEEE Transactions on Electron Devices, 2022). No measured shift was compared for Eu.", "limits": "There is no silicon channel, gate metal or fixed charge, and the layer was put at the interface by hand. The potentials have no explicit long-range electrostatics. PET-MAD's energies favour large dipoles more than r²SCAN's do, so it probably exaggerates differences between layers. The slab's free faces can set its gap. The melt's height is fixed by an assumed volume for each oxide, which the added thickness mostly repeats.", "note": "This is one small glass. Its step scatters from glass to glass by 0.6 to 1.2 V, depending on the layer, so only the mean of many is a prediction. A state's shares are of its weight inside VASP's PAW spheres, and another division would give other shares.", "zero_of_the_shifts": "The blank only adds HfO₂ to HfO₂, which should shift nothing, yet its vacuum step lies 0.26 ± 0.05 V from that of the stack with no layer, for an unknown cause. So the zero of these shifts is unsure by about that much, and those from the blank were mostly more negative than the measured ones. This layer's mean shift is negative from the blank and positive from the stack with no layer, so the calculation doesn't show which way it moves a threshold.", "threshold_shift_of_all_cells_V": {"mean": -0.202, "standard_error": 0.072, "cells": 128, "mean_from_the_stack_with_no_layer": 0.062}, "r2SCAN": {"vacuum_step_hafnia_less_silica_eV": -1.224, "slab_gap_eV": 4.357, "highest_filled_state_shares": {"O": 0.86, "Si": 0.0, "Hf": 0.06, "Eu": 0.08, "Al": 0.0}, "lowest_empty_state_shares": {"O": 0.14, "Si": 0.0, "Hf": 0.86, "Eu": 0.0, "Al": 0.0}, "threshold_shift_V": -0.402, "largest_force_left_eV_per_angstrom": 0.086, "dopants": {"Al": {"effective_coordination_number": 4.01, "oxygen_bond_angstrom": 1.773, "share_of_its_oxygens_on_Si": 0.57, "share_of_its_oxygens_on_Hf": 0.43}, "Eu": {"effective_coordination_number": 5.26, "oxygen_bond_angstrom": 2.312, "share_of_its_oxygens_on_Si": 0.3, "share_of_its_oxygens_on_Hf": 0.7}}, "Si_O_Si_bridges": 43, "oxygens_on_one_Si": 10, "O_O_bonds": 0}, "structure_from_the_learned_potentials": {"cell_angstrom": [10.5, 10.5, 29.0], "elements": "O Si O O O O O O O O O O O Si Si Si O O Si Si O O O O Si Si O Si Si O Si O Si O O O O Si O Si Si O O O Si O O O O O Si O O O O O O O Si O Si O Si O O Si Si Si Si O O O O Hf O O O Hf O O O Hf O O Hf O O Hf Hf O O Hf O O O O Hf O O O O Hf Hf O Hf O Hf Hf O Hf O O O Hf O O Hf O O Hf O O O Hf Hf O Hf O O O O Hf Hf O O Hf O O O O O Hf O O O Eu O O Al Eu O O O Al O O O Al O Eu O Al O Eu", "tags": "10011000111011110011001000001110011011000111110101101001111000011100110012112122211122112221111112212122222121121222112122112111221221122111222111111111111111111111", "positions_angstrom": [[4.001, 8.476, 16.198], [8.002, 7.991, 6.156], [7.133, 3.147, 7.527], [7.864, 6.571, 9.436], [2.786, 7.966, 9.872], [8.863, 3.274, 5.619], [6.727, 7.056, 5.769], [1.797, 2.548, 8.606], [10.48, 9.807, 12.198], [2.882, 3.49, 13.105], [6.785, 5.69, 12.984], [3.029, 1.208, 6.692], [8.869, 1.428, 12.003], [2.543, 1.932, 13.121], [10.343, 4.867, 11.066], [5.969, 5.883, 14.384], [7.755, 9.486, 5.494], [6.931, 1.698, 5.27], [7.218, 4.851, 11.693], [4.755, 0.074, 12.195], [6.109, 5.636, 7.902], [7.339, 0.576, 7.63], [10.479, 3.48, 10.298], [2.779, 5.827, 8.508], [5.842, 5.8, 6.315], [6.678, 1.872, 8.397], [9.803, 2.257, 8.075], [6.895, 0.259, 6.072], [4.199, 8.758, 9.588], [9.764, 5.594, 14.758], [0.304, 5.992, 13.588], [10.271, 7.116, 8.287], [10.006, 3.238, 6.756], [9.471, 1.941, 17.876], [3.543, 1.15, 12.092], [5.298, 10.439, 6.074], [6.137, 5.173, 10.52], [7.34, 1.808, 11.519], [10.113, 4.796, 7.202], [2.876, 5.554, 6.908], [8.895, 7.682, 8.946], [7.202, 1.939, 9.91], [8.758, 5.167, 11.266], [2.624, 1.227, 14.551], [9.556, 8.482, 12.028], [0.257, 4.628, 12.646], [8.03, 8.326, 7.741], [3.193, 5.783, 11.338], [1.516, 6.285, 6.323], [0.926, 1.777, 12.619], [10.403, 0.846, 11.765], [4.183, 9.732, 8.24], [6.226, 0.812, 12.083], [0.881, 2.665, 6.107], [4.234, 6.1, 6.184], [9.252, 8.407, 10.397], [10.437, 7.236, 12.627], [4.604, 9.637, 10.876], [2.42, 6.358, 10.038], [3.01, 3.944, 6.714], [10.464, 6.344, 6.863], [6.355, 4.455, 5.5], [4.367, 0.51, 7.278], [0.835, 5.943, 10.366], [0.268, 0.942, 10.179], [6.292, 6.289, 9.341], [2.219, 2.569, 7.026], [7.271, 3.165, 5.914], [0.36, 2.286, 9.299], [5.349, 7.595, 9.453], [9.401, 7.14, 5.857], [5.075, 1.674, 8.18], [3.838, 10.144, 19.84], [9.155, 10.148, 23.302], [2.27, 9.921, 17.867], [8.268, 10.151, 18.305], [5.654, 8.684, 21.908], [0.413, 3.466, 17.985], [2.155, 0.907, 21.722], [2.156, 3.432, 21.91], [7.405, 0.941, 23.678], [7.38, 8.342, 18.042], [7.895, 2.39, 15.788], [9.878, 0.962, 14.91], [7.404, 7.566, 22.198], [3.903, 6.192, 23.67], [6.961, 9.739, 15.562], [9.15, 5.939, 19.58], [2.155, 10.149, 23.303], [3.906, 9.0, 23.73], [9.153, 0.901, 21.719], [5.565, 0.91, 19.545], [7.402, 1.726, 20.065], [8.317, 8.575, 13.058], [2.123, 2.102, 18.026], [7.385, 7.442, 19.969], [0.611, 8.559, 18.088], [3.905, 0.942, 23.673], [2.155, 8.682, 21.911], [9.275, 7.427, 18.233], [5.656, 6.158, 21.717], [2.124, 5.976, 19.629], [3.905, 2.317, 22.203], [9.155, 3.427, 21.914], [5.655, 4.901, 23.299], [7.402, 3.751, 23.728], [3.903, 7.568, 22.2], [3.809, 3.439, 18.469], [7.404, 9.0, 23.725], [4.033, 8.717, 18.382], [3.847, 2.117, 20.07], [0.406, 3.748, 23.728], [0.371, 4.806, 19.61], [5.656, 10.15, 23.302], [9.156, 8.679, 21.91], [0.402, 6.19, 23.678], [9.257, 0.882, 19.603], [3.993, 7.371, 20.06], [9.158, 6.151, 21.717], [2.09, 0.694, 19.581], [2.149, 6.156, 21.72], [3.905, 3.751, 23.728], [3.819, 4.795, 19.972], [8.568, 0.57, 16.326], [0.404, 7.562, 22.204], [2.418, 7.367, 18.156], [5.594, 5.952, 19.541], [7.402, 4.909, 19.36], [0.405, 8.998, 23.73], [7.404, 6.192, 23.67], [0.347, 10.051, 19.597], [2.154, 4.9, 23.301], [7.404, 2.314, 22.204], [0.671, 7.154, 16.432], [5.142, 4.79, 17.849], [0.405, 2.314, 22.202], [5.655, 3.434, 21.908], [0.424, 2.118, 20.037], [5.636, 7.302, 18.012], [0.529, 7.33, 20.039], [5.657, 0.908, 21.721], [9.155, 4.899, 23.302], [0.403, 0.939, 23.674], [10.298, 9.838, 16.775], [5.443, 2.216, 18.026], [9.585, 3.056, 14.476], [4.724, 9.78, 13.584], [1.872, 6.064, 14.021], [9.575, 6.392, 16.396], [1.327, 0.883, 16.121], [6.082, 7.542, 14.546], [7.149, 3.292, 12.156], [5.819, 9.785, 18.358], [3.142, 5.182, 12.993], [9.347, 4.919, 17.475], [6.688, 5.063, 15.536], [8.244, 7.551, 16.102], [5.202, 9.05, 15.054], [0.571, 3.124, 16.011], [7.074, 3.844, 17.27], [2.254, 4.738, 17.783], [7.684, 8.33, 14.643], [4.357, 5.641, 14.247], [2.739, 6.475, 16.105]]}, "structure_after_r2SCAN": {"cell_angstrom": [10.5, 10.5, 29.0], "elements": "O Si O O O O O O O O O O O Si Si Si O O Si Si O O O O Si Si O Si Si O Si O Si O O O O Si O Si Si O O O Si O O O O O Si O O O O O O O Si O Si O Si O O Si Si Si Si O O O O Hf O O O Hf O O O Hf O O Hf O O Hf Hf O O Hf O O O O Hf O O O O Hf Hf O Hf O Hf Hf O Hf O O O Hf O O Hf O O Hf O O O Hf Hf O Hf O O O O Hf Hf O O Hf O O O O O Hf O O O Eu O O Al Eu O O O Al O O O Al O Eu O Al O Eu", "tags": "10011000111011110011001000001110011011000111110101101001111000011100110012112122211122112221111112212122222121121222112122112111221221122111222111111111111111111111", "positions_angstrom": [[4.02, 8.672, 16.023], [8.002, 7.991, 6.156], [7.133, 3.147, 7.527], [7.787, 6.692, 9.526], [2.713, 8.052, 9.801], [8.863, 3.274, 5.619], [6.727, 7.056, 5.769], [1.797, 2.548, 8.606], [10.571, 9.851, 12.175], [2.963, 3.614, 12.842], [6.854, 5.826, 12.808], [3.029, 1.208, 6.692], [8.948, 1.48, 11.946], [2.66, 2.056, 12.925], [10.38, 4.876, 10.98], [6.03, 6.019, 14.203], [7.755, 9.486, 5.494], [6.931, 1.698, 5.27], [7.264, 4.867, 11.598], [4.803, 0.152, 12.067], [6.109, 5.636, 7.902], [7.339, 0.576, 7.63], [10.523, 3.461, 10.282], [2.779, 5.827, 8.508], [5.842, 5.8, 6.315], [6.678, 1.872, 8.397], [9.803, 2.257, 8.075], [6.895, 0.259, 6.072], [4.172, 8.766, 9.563], [9.781, 5.736, 14.614], [0.349, 6.081, 13.468], [10.271, 7.116, 8.287], [10.006, 3.238, 6.756], [9.524, 2.093, 17.568], [3.629, 1.256, 11.882], [5.298, 10.439, 6.074], [6.146, 5.08, 10.441], [7.411, 1.85, 11.49], [10.113, 4.796, 7.202], [2.876, 5.554, 6.908], [8.895, 7.682, 8.946], [7.237, 1.991, 9.891], [8.792, 5.151, 11.132], [2.83, 1.434, 14.382], [9.617, 8.562, 11.928], [0.283, 4.692, 12.56], [8.03, 8.326, 7.741], [3.259, 5.929, 11.248], [1.516, 6.285, 6.323], [1.037, 1.836, 12.496], [10.481, 0.88, 11.724], [4.183, 9.732, 8.24], [6.3, 0.842, 12.026], [0.881, 2.665, 6.107], [4.234, 6.1, 6.184], [9.326, 8.496, 10.312], [10.472, 7.3, 12.494], [4.664, 9.653, 10.805], [2.414, 6.435, 9.983], [3.01, 3.944, 6.714], [10.464, 6.344, 6.863], [6.355, 4.455, 5.5], [4.367, 0.51, 7.278], [0.855, 5.962, 10.3], [0.291, 0.91, 10.126], [6.247, 6.286, 9.344], [2.219, 2.569, 7.026], [7.271, 3.165, 5.914], [0.368, 2.268, 9.28], [5.247, 7.539, 9.448], [9.401, 7.14, 5.857], [5.075, 1.674, 8.18], [3.87, 10.394, 19.56], [9.191, 10.391, 22.99], [2.286, 10.096, 17.642], [8.3, 10.329, 18.064], [5.69, 8.928, 21.596], [0.435, 3.655, 17.719], [2.19, 1.151, 21.41], [2.191, 3.676, 21.598], [7.441, 1.185, 23.366], [7.41, 8.53, 17.791], [7.855, 2.452, 15.547], [9.889, 1.088, 14.663], [7.44, 7.809, 21.886], [3.939, 6.436, 23.357], [6.974, 9.866, 15.37], [9.168, 6.13, 19.316], [2.191, 10.393, 22.991], [3.942, 9.243, 23.417], [9.189, 1.145, 21.407], [5.587, 1.125, 19.26], [7.429, 1.976, 19.732], [8.339, 8.689, 12.892], [2.153, 2.301, 17.768], [7.429, 7.668, 19.696], [0.647, 8.731, 17.846], [3.941, 1.185, 23.361], [2.191, 8.926, 21.599], [9.308, 7.602, 17.98], [5.691, 6.402, 21.405], [2.122, 6.159, 19.365], [3.94, 2.56, 21.89], [9.19, 3.671, 21.601], [5.691, 5.145, 22.986], [7.438, 3.995, 23.416], [3.939, 7.812, 21.888], [3.817, 3.639, 18.197], [7.44, 9.243, 23.413], [4.066, 8.931, 18.151], [3.885, 2.351, 19.79], [0.442, 3.992, 23.416], [0.398, 5.018, 19.352], [5.692, 10.394, 22.99], [9.192, 8.922, 21.598], [0.438, 6.433, 23.366], [9.288, 1.088, 19.313], [4.056, 7.606, 19.791], [9.194, 6.395, 21.405], [2.11, 0.904, 19.303], [2.185, 6.4, 21.407], [3.941, 3.995, 23.416], [3.834, 5.019, 19.688], [8.605, 0.694, 16.092], [0.44, 7.806, 21.891], [2.459, 7.564, 17.948], [5.598, 6.162, 19.26], [7.4, 5.144, 19.129], [0.441, 9.242, 23.418], [7.44, 6.436, 23.358], [0.371, 10.279, 19.317], [2.19, 5.144, 22.989], [7.439, 2.558, 21.892], [0.71, 7.319, 16.225], [5.131, 4.999, 17.57], [0.441, 2.557, 21.89], [5.69, 3.677, 21.596], [0.437, 2.346, 19.733], [5.674, 7.506, 17.744], [0.555, 7.547, 19.756], [5.693, 1.151, 21.409], [9.191, 5.143, 22.99], [0.438, 1.183, 23.362], [10.306, 9.96, 16.525], [5.399, 2.386, 17.727], [9.512, 3.2, 14.203], [4.703, 9.88, 13.45], [1.923, 6.149, 13.854], [9.603, 6.574, 16.216], [1.378, 1.044, 15.867], [6.088, 7.675, 14.362], [7.249, 3.331, 12.165], [5.859, 9.978, 18.129], [3.205, 5.297, 12.858], [9.375, 5.092, 17.279], [6.789, 5.21, 15.329], [8.259, 7.699, 15.895], [5.238, 9.195, 14.902], [0.576, 3.304, 15.763], [7.1, 3.945, 17.076], [2.251, 4.912, 17.539], [7.689, 8.46, 14.452], [4.43, 5.729, 14.079], [2.836, 6.608, 15.919]]}, "run_times": ["melt and quench of 2 cells with the learned potential PET-MAD, 64 runs (164 atoms): 2,429 to 6,359 s each on 4 vCPUs (AMD EPYC, Intel Xeon).", "r²SCAN relaxation in VASP, 128 runs (164 atoms): 1,006 to 4,947 s each on 16 vCPUs (AMD EPYC, Intel Xeon).", "HSE06 single point in VASP, 4 runs (164 atoms): 1,212 to 1,855 s each on 16 vCPUs (AMD EPYC)."]}